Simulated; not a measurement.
{"formula": "YCuSi2", "space_group": "P2_1/m", "property": "orbital make-up of the electronic states", "method": {"name": "r²SCAN, with Löwdin's projections of the states", "program": "our DFT code", "known_error": "In our tests on 61 crystals, our DFT code and VASP agreed within 0.05 eV on a centre and 1 point on a share nine times in ten, but another choice of orbitals often changes a share by 10 to 60% of itself, and typically moves a centre by 0.1 eV, or by 0.3 for an early metal's d and 0.7 for a metal's p."}, "notes": ["Our DFT code projects the states on free atoms' orbitals, made orthogonal by Löwdin's method, and our own script averages over energy, so counts and shares are approximate.", "A shell's centre is the mean energy of the middle 80% of its filled states, over all its element's atoms, and its marks are the means around their 10% and 90% points. Its count includes its share of the bonds, so a formally empty shell has one too.", "Energies are from the Fermi level, and states are counted down to −12 eV, or −17 for Y 4d and Si 3p. A shell may have gaps between its marks, so its centre is a mean and needn't be a level. Weight in a distant band can pull a mark far out, and the centre too.", "Densities of states are of both spins, and are converged to about 5%, except beside narrow peaks and in dips. Those at the Fermi level are averaged over about 0.1 eV, so beside a steep edge they take in its tail.", "The rest of the states lies in shells that aren't named, such as most elements' outer s, or in no orbital, as between the atoms. Most metals' empty p shells aren't projected on, so their neighbours' counts and shares take in part of that weight.", "The d shell of Y is wide enough to take in part of the neighbours' states, so its weight in the filled states and at the Fermi level can be too high."], "values": {"filled_shells": {"Y 4d": {"electrons_per_atom": 2.3, "centre_eV": -3.13, "lower_mark_eV": -8.5, "upper_mark_eV": -0.7}, "Cu 3d": {"electrons_per_atom": 9.7, "centre_eV": -4.57, "lower_mark_eV": -5.6, "upper_mark_eV": -3.2}, "Si 3p": {"electrons_per_atom": 3.0, "centre_eV": -4.17, "lower_mark_eV": -8.3, "upper_mark_eV": -1.4}}, "states_at_the_fermi_level_per_eV_per_atom": 0.16, "mean_states_per_eV_per_atom_in_ranges_from_the_fermi_level": {"−1.5 to 0 eV": 0.28, "−0.3 to 0 eV": 0.17, "0 to 0.3 eV": 0.17, "0 to 1.5 eV": 0.37}, "shares_at_the_fermi_level_percent": {"Si 3p": 35, "Y 4d": 35, "Cu 3d": 7, "the rest": 23}, "states_at_the_fermi_level_per_eV_per_atom_of_its_element": {"Y 4d": 0.22, "Cu 3d": 0.047, "Si 3p": 0.11}}, "structure": {"cell": {"a": 4.055, "b": 3.948, "c": 8.629, "beta": 102.39}, "sites": [["Y", "2e", 0.0916, 0.25, 0.2025], ["Cu", "2e", 0.3543, 0.25, 0.6536], ["Si", "2e", 0.4617, 0.25, 0.9253], ["Si", "2e", 0.7816, 0.25, 0.503]], "relaxed_in": "r²SCAN", "starting_structure": "a calculated one from the Alexandria database"}, "ground_state": {"method": "r²SCAN", "program": "our DFT code", "energy_above_hull_meV_per_atom": 50, "magnetic_order": "none"}, "notes_on_the_results": {"notes": ["Within 1.5 eV of the Fermi level the density of states, per eV and atom and averaged over about 0.1 eV, is highest (0.53) at +1.25 eV. Within 1.5 eV of the Fermi level it is lowest (0.14) at +0.05 eV.", "The remaining notes are on the crystal's structure and ground state.", "Another structure of this formula, one from Alexandria in space group Cmcm, lies 12 meV per atom below the crystal."]}, "run_times": {"this_property": ["Our DFT code, r²SCAN single point with density of states (8 atoms, 405 k-points, 2,312-point k-mesh for the density of states): 22 s on 16 vCPUs (AMD EPYC)."]}}